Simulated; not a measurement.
{"formula": "V(BF4)2", "space_group": "C2/c", "property": "Bader charges", "method": {"name": "r²SCAN+U (U = 1 eV on V), with Bader's analysis of the density", "program": "our DFT code", "known_error": "In our tests on over 100 crystals, our DFT code's and VASP's mean charges of an element differed by 0.01 e in the median, and by about 0.3 e at most, in perchlorates, where our DFT code's match a calculation with all the electrons."}, "notes": ["A Bader charge is not an oxidation state: in a salt it's usually smaller, and in an alloy it also counts how the atoms share the space.", "Our own script averages the atoms' charges, and gives any maximum of the density on a bond between two like atoms of a non-metal or metalloid to those atoms.", "The remaining notes are on the crystal's structure and ground state.", "In our tests on five chlorides and bromides, the gap in r²SCAN with a U was up to 1.5 eV too narrow. We have tested no fluoride, whose gap may be several eV too narrow.", "r²SCAN+U can choose the wrong magnetic order, or give one to a crystal that really has none."], "caution": "The crystal's structure or ground state is in some doubt; see the notes after the results.", "values": {"mean_charges_e": {"V": 1.68, "B": 2.52, "F": -0.84}, "mean_basin_volumes_Å3": {"V": 10.7, "B": 1.0, "F": 15.0}}, "structure": {"cell": {"a": 9.981, "b": 7.797, "c": 9.245, "beta": 121.08}, "sites": [["V", "4e", 0, 0.1617, 0.25], ["B", "8f", 0.219, 0.0577, 0.6508], ["F", "8f", 0.1244, 0.1731, 0.5149], ["F", "8f", 0.1408, 0.0315, 0.7408], ["F", "8f", 0.1394, 0.3555, 0.2393], ["F", "8f", 0.2427, 0.0904, 0.0931]], "relaxed_in": "r²SCAN+U (U = 1 eV on V)", "starting_structure": "a guess, made by putting other elements into another crystal's structure, and relaxing or resizing it with learned potentials"}, "ground_state": {"method": "r²SCAN+U", "program": "our DFT code", "energy_above_hull_meV_per_atom": 0, "magnetic_order": "ferromagnetic", "kind_of_order_is_decided_in_this_method": false}, "notes_on_the_results": {"notes": ["The basins leave out 14% of the cell, where the density is under 0.001 electrons per bohr³.", "The remaining notes are on the crystal's structure and ground state.", "The crystal's relaxation moved far from the starting structure.", "The magnetic order is undecided, since the lowest states are too close to rank with confidence.", "The gap depends on the order: in r²SCAN+U and on the same k-points, another state, with opposed spins and no net moment, has a gap that is 0.06 eV wider."]}, "run_times": {"this_property": ["Our DFT code, r²SCAN+U single point with Bader charges (22 atoms, 128 k-points, spin-polarised): 57 s on 16 vCPUs (Intel Xeon)."]}}